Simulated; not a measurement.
{"formula": "Sr2Pd3AuGe4", "space_group": "P-4m2", "property": "electric field gradients and quadrupole couplings", "method": {"name": "r²SCAN", "program": "our DFT code", "known_error": "These runs use's own PAW data, which differ from the ground state's."}, "notes": ["The gradients are for atoms at rest. Vzz is the tensor's principal value of largest size. A coupling is the size of eQVzz/h, for the isotope's tabulated quadrupole moment Q (Stone, IAEA, INDC(NDS)-0833, 2021). A site's number counts its element's sites in the structure's order.", "Spin–orbit coupling is left out, which can move the gradients at and beside Au. In our tests it moved some heavy elements' by next to nothing, and Bi's in Bi₂Se₃ by over half."], "caution": "Some of these results are doubtful; see the notes after them.", "values": {"sites": {"Sr": {"Vzz_1e21_V_per_m2": 1.01, "asymmetry": 0.19, "isotope": "87Sr", "quadrupole_coupling_size_MHz": 7.47, "highest_NQR_line_MHz": 1.24}, "Pd1": {"Vzz_1e21_V_per_m2": 3.42, "asymmetry": 0.0, "isotope": "105Pd", "quadrupole_coupling_size_MHz": 54.6, "highest_NQR_line_MHz": 16.4}, "Pd2": {"Vzz_1e21_V_per_m2": -0.73, "asymmetry": 0.22, "isotope": "105Pd", "quadrupole_coupling_size_MHz": 11.7, "highest_NQR_line_MHz": 3.46}, "Au": {"Vzz_1e21_V_per_m2": 7.27, "asymmetry": 0.0, "Vzz_axis": "along c", "isotope": "197Au", "quadrupole_coupling_size_MHz": 96.2, "highest_NQR_line_MHz": 48.1}, "Ge1": {"Vzz_1e21_V_per_m2": -9.18, "asymmetry": 0.0, "isotope": "73Ge", "quadrupole_coupling_size_MHz": 43.5, "highest_NQR_line_MHz": 7.25}, "Ge2": {"Vzz_1e21_V_per_m2": -9.66, "asymmetry": 0.0, "isotope": "73Ge", "quadrupole_coupling_size_MHz": 45.8, "highest_NQR_line_MHz": 7.63}, "Ge3": {"Vzz_1e21_V_per_m2": -1.0, "asymmetry": 0.05, "isotope": "73Ge", "quadrupole_coupling_size_MHz": 4.74, "highest_NQR_line_MHz": 0.789}}}, "structure": {"cell": {"a": 4.433, "c": 10.251}, "sites": [["Sr", "2g", 0, 0.5, 0.2538], ["Pd", "1a", 0, 0, 0], ["Pd", "2g", 0, 0.5, 0.6228], ["Au", "1b", 0.5, 0.5, 0], ["Ge", "1c", 0.5, 0.5, 0.5], ["Ge", "1d", 0, 0, 0.5], ["Ge", "2g", 0, 0.5, 0.8693]], "relaxed_in": "r²SCAN", "starting_structure": "a calculated one from the Alexandria database"}, "ground_state": {"method": "r²SCAN", "program": "our DFT code", "energy_above_hull_meV_per_atom": 24, "magnetic_order": "none"}, "notes_on_the_results": {"notes": ["At Au, a coarser mesh of k-points changes the gradient by 5%.", "By Löwdin's projections in our DFT code, Au's d orbitals hold 9.56 electrons, and dxy + dx²−y² − (dxz + dyz)/2 − dz² is −0.01, with z along the axis of Vzz. These counts move charge from anions to cations, so they compare only between sites with like neighbours, and to about 0.03 electron. A positive imbalance makes Vzz more positive, but uneven p orbitals, which aren't counted, often outweigh it.", "The gradient at Pd1 and Pd2 is what is left of large parts that cancel. In our repeats of gradients over 0.3 × 10²¹ V/m² that passed our other checks, our DFT code's and VASP's sizes differed by over a quarter at 3 of 36 sites of Pd.", "The gradient at Au is less sure than the known error says. Those of linear gold(I) were 11 to 38% too small, and those of square-planar gold(III) up to 1.9 mm/s off, most of all where the measured one is near zero.", "At Sr, Pd1, Pd2, Ge1, Ge2 and Ge3, a coarser mesh of k-points may change the gradient by up to a quarter, or by 0.04 × 10²¹ V/m² where it is small."]}, "run_times": {"this_property": ["Our DFT code, r²SCAN single point with electric field gradients (10 atoms, 1,960 k-points): 95 s on 4 vCPUs (Intel Xeon).", "Our DFT code, r²SCAN single point with electric field gradients on a coarser k-mesh as a check (10 atoms, 968 k-points): 58 s on 4 vCPUs (Intel Xeon).", "Our DFT code, r²SCAN single point (10 atoms, 432 k-points): 45 s on 4 vCPUs (AMD EPYC).", "Together these used 13 vCPU-minutes."]}}